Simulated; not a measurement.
{"series": "Substitutes for B, and its vacancy, at the 30° Shockley partial (P core) in BP", "what_changes": "the defect", "about": "These values are gathered from the members' own records, and the series may have further members that aren't given here. A pair of members is compared in the methods that have both. The methods disagree on it if two put it in opposite orders, each by more than any stated margin, and it's otherwise too close to tell if one is within that margin. Signs are counted likewise. A percentage is null where the mean size is within the margin. Agreement between methods doesn't show that they're right.", "quantities": [{"quantity": "the binding energy at the best place found, with the Fermi level at mid-gap unless a note says otherwise, in eV (positive for attraction)", "methods_and_checks": ["Plane-wave PAW DFT, on periodic arrays of dislocations 1 to 4 nm apart. r²SCAN relaxed the structures, and the other methods are single points. This kind of calculation missed its small check against measurements. In Si, r²SCAN binds neutral O 44% and neutral B 90% more strongly than measured, and neutral Au 53% more weakly, though measurements average over sites. A weaker check of sites, mostly against images of nitride alloys, passed with 9 of 10: in eight cases in GaN, AlN and diamond (four from one experiment) r²SCAN puts the solute on the observed side of the core, as its size alone would, and in GaN it picks the dislocation that gathers more Al, but not the one that gathers more Mg. Binding energies in other hosts, and the charge levels, are unchecked."], "members": [{"member": "vacancy", "note": "Its charge is −1 at the core and 0 in the perfect crystal. Its record lists doubts.", "r²SCAN": 1.9, "HSE06": 1.88, "dielectric-dependent r²SCAN hybrid": 1.86}, {"member": "Be", "note": "Its charge is −1 at the core and −1 in the perfect crystal. Its record lists doubts.", "r²SCAN": 0.86, "HSE06": 0.88, "dielectric-dependent r²SCAN hybrid": 0.88}, {"member": "C", "note": "Its charge is +1 at the core and +1 in the perfect crystal. Its record lists doubts.", "r²SCAN": 0.11, "HSE06": 0.11, "dielectric-dependent r²SCAN hybrid": 0.11}, {"member": "Mg", "note": "Its charge is −1 at the core and −1 in the perfect crystal. Its record lists doubts.", "r²SCAN": 1.77, "HSE06": 1.79, "dielectric-dependent r²SCAN hybrid": 1.81}, {"member": "Al", "r²SCAN": 1.04, "HSE06": 1.06, "dielectric-dependent r²SCAN hybrid": 1.06}, {"member": "Si", "note": "Its charge is +1 at the core and +1 in the perfect crystal. Its record lists doubts."}, {"member": "P", "note": "Its charge is 0 at the core and +2 in the perfect crystal.", "r²SCAN": 1.02, "HSE06": 0.85, "dielectric-dependent r²SCAN hybrid": 0.94}, {"member": "Ti", "r²SCAN": 2.22, "HSE06": 2.18, "dielectric-dependent r²SCAN hybrid": 2.21}, {"member": "Cr", "r²SCAN": 1.74, "HSE06": 1.82, "dielectric-dependent r²SCAN hybrid": 1.82}, {"member": "Mn", "note": "Its charge is 0 at the core and −1 in the perfect crystal.", "r²SCAN": 1.93, "HSE06": 1.8, "dielectric-dependent r²SCAN hybrid": 1.85}, {"member": "Ni", "note": "Its charge is −1 at the core and −1 in the perfect crystal. Its record lists doubts.", "r²SCAN": 2.23, "HSE06": 2.24, "dielectric-dependent r²SCAN hybrid": 2.2}, {"member": "Cu", "note": "Its charge is −1 at the core and −1 in the perfect crystal. Its record lists doubts.", "r²SCAN": 1.84, "HSE06": 1.93, "dielectric-dependent r²SCAN hybrid": 1.91}, {"member": "Ga", "r²SCAN": 0.93, "HSE06": 0.97, "dielectric-dependent r²SCAN hybrid": 0.95}, {"member": "Ge", "note": "Its charge is +1 at the core and +1 in the perfect crystal. Its record lists doubts."}, {"member": "As", "note": "Its charge is 0 at the core and +2 in the perfect crystal. The guest has left its site and is bonded to B, as when it changes places with a neighbour, but only in the perfect crystal.", "r²SCAN": 1.27, "HSE06": 1.09, "dielectric-dependent r²SCAN hybrid": 1.17}, {"member": "Cd", "note": "Its charge is −1 at the core and −1 in the perfect crystal. Its record lists doubts.", "r²SCAN": 1.79, "HSE06": 1.82, "dielectric-dependent r²SCAN hybrid": 1.83}, {"member": "In", "r²SCAN": 1.46, "HSE06": 1.46, "dielectric-dependent r²SCAN hybrid": 1.48}, {"member": "Sn", "note": "Its charge is +1 at the core and +1 in the perfect crystal. Its record lists doubts.", "r²SCAN": 1.09, "HSE06": 1.07, "dielectric-dependent r²SCAN hybrid": 1.09}, {"member": "Au", "r²SCAN": 2.37, "HSE06": 2.46, "dielectric-dependent r²SCAN hybrid": 2.47}]}]}